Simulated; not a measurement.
{"formula": "MgAl2O4", "space_group": "Fd-3m", "property": "the elastic constants, and the bulk, shear and Young's moduli", "method": {"name": "small strains, starting from the crystal as relaxed in r²SCAN+rVV10", "program": "our DFT code", "run_in": "r²SCAN+rVV10", "as_run": ["Our DFT code strained the relaxed crystal, in r²SCAN+rVV10."], "in_general": "The cell is strained slightly along each independent direction, its atoms are relaxed, and the elastic constants are read from the stresses, in the ground state's own method and magnetic order. The moduli are Hill's means for a dense polycrystal at 0 K. They say how a perfect crystal gives at first, and nothing of when it yields or breaks. Our DFT code, VASP or ABINIT gives the forces and stresses, and our own scripts fit the constants to them. Outside our DFT code they also relax the atoms, and they correct VASP's stress for its cutoff."}, "notes": ["Our DFT code strained the relaxed crystal, in r²SCAN+rVV10."], "structure": {"origin_choice": 2, "cell": {"a": 8.07}, "sites": [["Mg", "8a", 0.125, 0.125, 0.125], ["Al", "16d", 0.5, 0.5, 0.5], ["O", "32e", 0.2635, 0.2635, 0.2635]], "relaxed_in": "r²SCAN+rVV10", "starting_structure": "a measured one from the Crystallography Open Database"}, "values": {"bulk_modulus_in_GPa": 203, "shear_modulus_in_GPa": 107, "Young's_modulus_in_GPa": 272}, "notes_on_the_results": {"notes": ["Elastic constants in GPa (atoms relaxed under strains of about 1%): C₁₁ = 285, C₁₂ = 162, C₄₄ = 154.", "A polycrystal, by Hill's mean: bulk modulus 203 GPa, shear modulus 107 GPa, Young's modulus 272 GPa, Poisson's ratio 0.28."]}, "run_times": {"this_calculation": ["Our DFT code, r²SCAN+rVV10 relaxation in a fixed cell for the elastic constants, 2 runs (14 atoms, 5×5×5 k-mesh): 11 s (4 steps) and 12 s (5 steps) on 16 vCPUs (Intel Xeon).", "Our DFT code, r²SCAN+rVV10 relaxation in a fixed cell for the elastic constants (14 atoms, 5×5×5 k-mesh, 1 step): 6 s on 4 vCPUs (Intel Xeon).", "Together these used 6.5 vCPU-minutes."]}}